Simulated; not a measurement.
{"formula": "Ga2SnTe", "space_group": "I-42d", "property": "electronic permittivity and Born charges", "method": {"name": "HSE06 perturbation theory, with the ions held, on the structure from r²SCAN+rVV10", "program": "dft", "known_error": "In our tests of HSE06 on 19 crystals without moments, the electronic permittivity was typically 2% from the measured one, and at worst 35% too low."}, "notes": ["The structure's stability wasn't tested in HSE06.", "The remaining notes are on the crystal's structure and ground state.", "The ground state's two gaps alone don't show whether spin–orbit coupling has inverted the bands.", "With spin–orbit coupling a gap in r²SCAN+rVV10 is usually too narrow, unless the bands are inverted, so it needn't be nearer the real one than the gap without."], "caution": "Some of these results are doubtful; see the notes after them.", "values": {"electronic_permittivity": null, "refractive_index": null, "principal_refractive_indices": null, "birefringence": null, "reflectance_below_the_gap": null, "electronic_polarisability_Å3_per_formula_unit": null, "electronic_permittivity_tensor": null, "born_charges_e": null}, "structure": {"cell": {"a": 6.16, "c": 12.425}, "sites": [["Ga", "8d", 0.2319, 0.25, 0.125], ["Sn", "4a", 0, 0, 0], ["Te", "4b", 0, 0, 0.5]], "relaxed_in": "r²SCAN+rVV10", "starting_structure": "a calculated one from the Alexandria database"}, "ground_state": {"method": "r²SCAN+rVV10", "program": "dft", "energy_above_hull_meV_per_atom": 41, "magnetic_order": "none"}, "notes_on_the_results": {"notes": ["The numbers that follow are only as calculated, and are too unsure to count as results. The response to a field didn't converge with the k-points of our usual mesh, and no finer one was run.", "Electronic permittivity ε∞, with the ions held: 12.33 in the plane of a and b and 12.79 along c, with a mean of 12.48. Well below the gap and above the vibrations, the mean gives a refractive index of 3.533, and the birefringence is 0.065, with the higher index for a field along c.", "Born charges in e, as means over directions: Ga +1.76 (principal values +1.25, +1.78 and +2.25), Sn −0.43, Te −3.09.", "Where the gap without exact exchange is narrow or closed, as it is here, HSE06's electronic permittivity can be far off.", "Spin–orbit coupling may invert the bands, and these values, which leave it out, could then be far off.", "The remaining notes are on the crystal's structure and ground state.", "In r²SCAN+rVV10, a gap as narrow as this crystal's is often half the real one, or less."]}, "run_times": {"this_property": ["HSE06 single point (8 atoms, 32 k-points): 23 s on 16 vCPUs (AMD EPYC).", "HSE06 DFPT permittivity and Born charges with their ground state (8 atoms, 32 k-points): 15 min on 16 vCPUs (AMD EPYC).", "Together these used 4.0 vCPU-hours."]}}